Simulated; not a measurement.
{"formula": "PtSb2", "space_group": "Pa-3", "property": "relaxed structure and ground state", "method": {"name": "vdW-DF-cx", "program": "VASP 6.6.1", "in_general": "The crystal is relaxed with density functional theory in VASP, a plane-wave PAW code, using vdW-DF-cx, a nonlocal van der Waals functional, with spin. DFT starts from a learned potential's guess (PET-MAD or PET-OMat) where that lies near the starting structure, and from the starting structure too where the guess goes far. A few collinear magnetic orders are tried wherever a moment survives, and the relaxation keeps the starting symmetry unless such an order lowers it. All this is at 0 K, for perfectly ordered crystals, without zero-point energy, spin–orbit coupling or a Hubbard U. VASP gives the energies, forces and stresses, and our own optimiser moves the atoms and the cell, with the stress corrected for the finite cutoff."}, "values": {"volume_Å3_per_atom": 22.7, "density_g_per_cm3": 10.7, "formation_energy_eV_per_atom": -0.462, "band_gap_eV": 0.0, "magnetic_order": "none"}, "structure": {"cell": {"a": 6.482}, "sites": [["Pt", "4a", 0, 0, 0], ["Sb", "8c", 0.3744, 0.3744, 0.3744]], "relaxed_in": "vdW-DF-cx", "starting_structure": "a measured one from the Crystallography Open Database", "before_relaxation": {"space_group": "Pa-3", "cell": {"a": 6.442}, "sites": [["Pt", "4a", 0, 0, 0], ["Sb", "8c", 0.3753, 0.3753, 0.3753]]}}, "measured": ["Measured at an unlisted temperature: a = 6.442 Å (Zeitschrift für anorganische und allgemeine Chemie, 1994; COD 9012348). The relaxed volume is 1.9% larger. In the measured cell, the relaxed fractional coordinates put every atom within 0.01 Å of its measured place."], "notes_on_the_results": {"notes": ["Relaxed PtSb₂: space group Pa-3, 12 atoms in the primitive cell, 22.70 Å³ per atom, 10.70 g/cm³", "Neighbours: Pt has 6 Sb at 2.69 Å [octahedron, angles 85 to 95°]. Sb has 3 Pt at 2.69 Å and 1 Sb at 2.82 Å.", "Formation energy: −0.462 eV per atom, from fcc Pt (space group Fm-3m) and rhombohedral Sb (space group R-3m).", "Magnetism: no moments. No lower state came from starting with parallel spins.", "Band gap (vdW-DF-cx): none, as the valence and conduction bands overlap, by at least 0.21 eV. The density of states at the Fermi level, averaged over about 0.1 eV, is 0.11 per eV per atom."]}, "run_times": {"this_calculation": ["VASP, vdW-DF-cx single point, 4 runs (12 atoms): from 47 s (3×3×3 k-mesh, spin-polarised, light settings) to 2.7 min (250 k-points) on 16 vCPUs (AMD EPYC), summing to 6.7 min.", "The learned potential PET-OMat, finite-difference Hessian to precondition DFT's relaxation (12 atoms): 9 s on 4 vCPUs (AMD EPYC).", "VASP, vdW-DF-cx relaxation (12 atoms, 5×5×5 k-mesh, 4 steps): 3.5 min on 16 vCPUs (AMD EPYC).", "VASP, vdW-DF-cx single point with band energies (12 atoms, 250 k-points, bands at 136 k-points): 11 min on 16 vCPUs (AMD EPYC).", "Together these used 5.6 vCPU-hours."]}}